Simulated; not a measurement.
{"formula": "Ba4SiP4", "space_group": "P4_2/nmc", "property": "orbital make-up of the electronic states", "method": {"name": "r²SCAN+rVV10, with Löwdin's projections of the states", "program": "our DFT code", "known_error": "In our tests on 61 crystals, our DFT code and VASP agreed within 0.05 eV on a centre and 1 point on a share nine times in ten, but another choice of orbitals often changes a share by 10 to 60% of itself, and typically moves a centre by 0.1 eV, or by 0.3 for an early metal's d and 0.7 for a metal's p."}, "notes": ["Our DFT code projects the states on free atoms' orbitals, made orthogonal by Löwdin's method, and our own script averages over energy, so counts and shares are approximate.", "A shell's centre is the mean energy of the middle 80% of its filled states, over all its element's atoms, and its marks are the means around their 10% and 90% points. Its count includes its share of the bonds, so a formally empty shell has one too.", "Energies are from the valence-band top, and states are counted down to −17 eV. A shell may have gaps between its marks, so its centre is a mean and needn't be a level. Weight in a distant band can pull a mark far out, and the centre too.", "The shares of the highest filled and the lowest empty state are means over any states that are degenerate with them. Those within 0.3 eV can differ, since a flatter band nearby can outweigh that state.", "The rest of the states lies in shells that aren't named, such as most elements' outer s, or in no orbital, as between the atoms. Most metals' empty p shells aren't projected on, so their neighbours' counts and shares take in part of that weight.", "The empty d shell of Ba is projected on for the shares, and not for the counts.", "The d shell of Ba is wide enough to take in part of the neighbours' states, so its weight in the filled states can be too high.", "These states are calculated without spin–orbit coupling, which would split Ba 5p."], "caution": "The crystal's structure or ground state is in some doubt; see the notes after the results.", "structure": {"origin_choice": 2, "cell": {"a": 9.114, "c": 6.65}, "sites": [["Ba", "8g", 0.25, 0.0203, 0.5718], ["Si", "2a", 0.75, 0.25, 0.75], ["P", "8g", 0.25, 0.538, 0.0604]], "relaxed_in": "r²SCAN+rVV10", "starting_structure": "a calculated one from the Alexandria database"}, "values": {"filled_shells": {"Ba 5p": {"electrons_per_atom": 6.0, "centre_eV": -13.17, "lower_mark_eV": -13.6, "upper_mark_eV": -12.4}, "Si 3p": {"electrons_per_atom": 2.6, "centre_eV": null, "lower_mark_eV": null, "upper_mark_eV": -2.9}, "P 3p": {"electrons_per_atom": 4.6, "centre_eV": -1.52, "lower_mark_eV": -4.2, "upper_mark_eV": -0.4}}, "shares_within_0.3_eV_of_the_valence_band_top_percent": {"P 3p": 82, "Ba 5d": 13, "the rest": 5}, "shares_within_0.3_eV_of_the_conduction_band_bottom_percent": {"Ba 5d": 73, "P 3p": 12, "Si 3p": 2, "the rest": 12}, "shares_of_the_highest_filled_state_percent": {"P 3p": 85, "Ba 5d": 10, "the rest": 5}, "shares_of_the_lowest_empty_state_percent": {"Ba 5d": 71, "P 3p": 12, "Si 3p": 2, "the rest": 16}}, "ground_state": {"method": "r²SCAN+rVV10", "program": "our DFT code", "energy_above_hull_meV_per_atom": 32, "magnetic_order": "none"}, "notes_on_the_results": {"notes": ["Part of Si 3p lies far down, among the s bands, which pull its lower mark down to −10.4 eV, and can pull its centre too, which comes out at −5.34 eV, so neither is given as a value.", "The highest energy at which Ba 5p holds most of the states is −12.88 eV, and the next band begins 1.70 eV above that.", "The remaining notes are on the crystal's structure and ground state.", "The crystal lies 32 meV per atom above another structure of this formula, one from the Materials Project in space group P-43n.", "At its size, the gap in r²SCAN+rVV10 is typically 20 to 40% too narrow, by our tests, and can be under half the real one."]}, "run_times": {"this_property": ["Our DFT code, r²SCAN+rVV10 single point with density of states, 2 runs (18 atoms, 80 k-points, 324-point k-mesh for the density of states): 38 to 39 s each on 16 vCPUs (AMD EPYC).", "Of these, the runs added for the analysis of the shells (methods run: r²SCAN+rVV10) used 10 vCPU-minutes.", "Of these, the runs added for the analysis of the band edges (methods run: r²SCAN+rVV10) used 10 vCPU-minutes.", "A calculation may also rest on runs that weren't added for it."]}}